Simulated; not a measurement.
{"formula": "La2Rh4AsP3", "space_group": "P-4m2", "property": "plasma frequency and Fermi velocity", "method": {"name": "r²SCAN", "program": "The DFT code and BoltzTraP2 26.3.1", "known_error": "In our tests on 28 metals, its plasma frequencies missed the measured ones by 13% in the median and were mostly too high, most of all in the magnets Fe and FeSn, at 1.7 and 2.6 times the measured."}, "notes": ["BoltzTraP2 interpolated the bands from 432 irreducible k-points. The sums over the Fermi surface are at 300 K, without spin–orbit coupling. The plasma frequency is Drude's, unscreened. All electrons are taken to have one mean free path λ, which isn't calculated. Correlations that make electrons heavier are left out.", "These are the figures of the magnetic order that is given, and can change much with that order."], "caution": "The crystal's structure or ground state is in some doubt; see the notes after the results.", "structure": {"cell": {"a": 4.245, "c": 9.644}, "sites": [["La", "2g", 0, 0.5, 0.2548], ["Rh", "1a", 0, 0, 0], ["Rh", "1b", 0.5, 0.5, 0], ["Rh", "2g", 0, 0.5, 0.6184], ["As", "1c", 0.5, 0.5, 0.5], ["P", "1d", 0, 0, 0.5], ["P", "2g", 0, 0.5, 0.8675]], "relaxed_in": "r²SCAN", "starting_structure": "a calculated one from the Alexandria database"}, "values": {"plasma_frequency_eV": 3.18, "rms_fermi_velocity_1e5_m_per_s": 3.49, "resistivity_times_mean_free_path_1e-16_ohm_m2": 18.5, "lowest_plasma_frequency_eV": 1.8, "highest_plasma_frequency_eV": 3.69, "resistivity_times_mean_free_path_along_best_axis_1e-16_ohm_m2": 14.0, "resistivity_times_mean_free_path_along_worst_axis_1e-16_ohm_m2": 50.6}, "ground_state": {"method": "r²SCAN", "program": "dft", "energy_above_hull_meV_per_atom": 71, "magnetic_order": "antiferromagnetic", "kind_of_order_is_decided_in_this_method": false}, "notes_on_the_results": {"notes": ["The plasma frequency is 3.69 eV in the ab plane and 1.80 along c, with a root mean square of 3.18. On their own k-mesh, these sums have 0.55 states per eV and atom at the Fermi level.", "The resistivity times λ is 14.0 × 10⁻¹⁶ Ω m² in the ab plane and 50.6 along c, with a harmonic mean of 18.5.", "The remaining notes are on the crystal's structure and ground state.", "The magnetic order is undecided, since the lowest states are too close to rank with confidence. DFT often gives a metal weak moments that the real one lacks, so this one's may not be real.", "The ground state leaves out spin–orbit coupling, which is strong on Rh, and can change or remove the moments, and with them the order and any gap."]}, "run_times": {"this_property": ["r²SCAN single point with band energies, 8 runs (20 atoms, 256 k-points, spin-polarised): from 50 s (bands at 40 k-points) to 3.9 min (bands at 320 k-points) on 16 vCPUs (AMD EPYC), summing to 17 min.", "BoltzTraP2, band interpolation and Boltzmann transport, 4 runs (20 atoms): from 5 s (26 bands, 40 irreducible k-points) to 8 s (26 bands, 432 irreducible k-points) on 4 vCPUs (AMD EPYC), summing to 25 s.", "Together these used 4.6 vCPU-hours."]}}